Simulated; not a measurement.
{"formula": "Ba6Co5O15", "space_group": "P1", "property": "relaxed structure and formation energy", "method": {"name": "r²SCAN+U (U = 2.3 eV on Co)", "program": "dft", "known_error": "On oxides and halides with a U in our tests, it missed measured formation enthalpies by 0.03 eV per atom and volumes by 1% on average. Its competing phases and elements may have used any of our builds. Put on one zero, their energies agreed within 0.13 meV per atom in nine of ten, but about one magnetic run in fifty ended in another state."}, "notes": ["A learned potential took the relaxation's first steps, and DFT finished it. No distortion of lower symmetry was looked for, except any that an order of spins or orbitals brings, so the crystal may be unstable against one.", "The hull is built from a list of measured and predicted phases of these elements, in the same method. Most of those were relaxed by a learned potential and then loosely by DFT, which in a few left the potential's cell as it was.", "The energies of the metals with a U, and of O₂, F₂ and Cl₂, each have a shift that is fitted to measured formation enthalpies.", "A label such as Ba1 counts that element's sites, in the structure's order.", "The formation energy is relative to bcc Ba, Co's fitted energy and O₂'s fitted energy.", "In our tests on oxides, the gap in r²SCAN with a U missed measured ones by 0.5 eV on average, and was about as often too wide as too narrow.", "r²SCAN+U can choose the wrong magnetic order, or give one to a crystal that really has none.", "With a U, an order of the d orbitals can distort a crystal far more than it really does."], "caution": "Some of these results are doubtful; see the notes after them.", "structure": {"cell": {"a": 7.148, "b": 7.154, "c": 7.165, "alpha": 88.57, "beta": 88.53, "gamma": 88.76}, "sites": [["Ba", "1a", 0, 0, 0], ["Ba", "1a", 0.1383, 0.5275, 0.828], ["Ba", "1a", 0.3252, 0.3468, 0.3227], ["Ba", "1a", 0.5048, 0.8163, 0.1841], ["Ba", "1a", 0.6724, 0.6724, 0.6533], ["Ba", "1a", 0.8539, 0.1763, 0.4682], ["Co", "1a", 0.0972, 0.7712, 0.4217], ["Co", "1a", 0.2932, 0.9701, 0.6183], ["Co", "1a", 0.494, 0.1763, 0.8335], ["Co", "1a", 0.7093, 0.3776, 0.0349], ["Co", "1a", 0.906, 0.5767, 0.2283], ["O", "1a", 0.0049, 0.5337, 0.4723], ["O", "1a", 0.0444, 0.8758, 0.6607], ["O", "1a", 0.1493, 0.6756, 0.1796], ["O", "1a", 0.1985, 0.0025, 0.3643], ["O", "1a", 0.2399, 0.2092, 0.6886], ["O", "1a", 0.332, 0.7164, 0.5279], ["O", "1a", 0.3769, 0.9314, 0.8645], ["O", "1a", 0.4608, 0.4182, 0.9513], ["O", "1a", 0.5334, 0.0404, 0.5674], ["O", "1a", 0.636, 0.1382, 0.0897], ["O", "1a", 0.6656, 0.4721, 0.2833], ["O", "1a", 0.7547, 0.302, 0.7925], ["O", "1a", 0.7977, 0.6291, 0.9906], ["O", "1a", 0.8598, 0.8204, 0.3293], ["O", "1a", 0.9627, 0.3383, 0.1267]], "relaxed_in": "r²SCAN+U (U = 2.3 eV on Co)", "before_relaxation": {"source": "a guess, made by putting other elements into another crystal's structure, and relaxing or resizing it with learned potentials", "space_group": "R32", "cell": {"a": 9.994, "c": 12.597}, "sites": [["Ba", "9d", 0.6416, 0, 0], ["Ba", "9e", 0.3279, 0, 0.5], ["Co", "3a", 0, 0, 0], ["Co", "6c", 0, 0, 0.2076], ["Co", "6c", 0, 0, 0.4033], ["O", "9e", 0.8551, 0, 0.5], ["O", "18f", 0.0058, 0.8629, 0.1099], ["O", "18f", 0.0074, 0.1495, 0.6918]]}}, "values": {"formation_energy_eV_per_atom": -2.076, "energy_above_hull_meV_per_atom": 0, "band_gap_eV": 1.36, "gap_is_direct": true, "least_direct_gap_eV": 1.36, "density_g_per_cm3": 6.16, "volume_Å3_per_atom": 14.08, "magnetic_order": "ferrimagnetic", "kind_of_order_is_decided_in_this_method": false, "net_moment_μB_per_formula_unit": 3.0, "dimensions_of_bonding": 3, "is_polar": true, "nearest_neighbours_Å": {"Co–O": 1.82, "Ba–O": 2.57}, "neighbours": {"Ba1, Ba3 and Ba5": "10 O at 2.61 to 3.16 Å", "Ba2 and Ba4": "10 O (8 at 2.57 to 2.85 and 2 at 3.23 to 3.41 Å) and 2 Co at 3.30 to 3.37 Å", "Ba6": "10 O at 2.58 to 3.23 Å", "Co1, Co2 and Co4": "6 O at 1.82 to 1.96 Å [CoO₆ octahedron, angles 80 to 99°]", "Co3": "6 O at 1.95 to 2.17 Å [distorted CoO₆ trigonal prism]", "Co5": "6 O (1 at 1.90, 2 at 1.91 and 3 at 1.92 Å) [CoO₆ octahedron, angles 81 to 99°]", "O1, O2, O3, O4, O6, O11, O13, O14 and O15": "2 Co at 1.85 to 1.96 Å (80 to 82° apart) and 4 Ba at 2.61 to 3.06 Å", "O5, O9, O10 and O12": "2 Co (1 at 1.82 to 1.85 and 1 at 2.10 to 2.17 Å) (82 to 83° apart) and 4 Ba at 2.57 to 3.23 Å", "O7 and O8": "2 Co at 1.89 to 1.96 Å (85 to 86° apart) and 4 Ba at 2.59 to 3.41 Å"}, "shortest_distances_of_other_pairs_Å": {"Co–Co": 2.45, "Ba–Ba": 3.71}, "lowest_mixture_of_other_formulas": [{"formula": "Ba8Co7O21", "space_group": "Cc", "share_of_atoms": 0.692, "formation_energy_eV_per_atom": -2.042, "structure_is_from": "the Materials Project"}, {"formula": "Ba2Co2O5", "space_group": "P2_1", "share_of_atoms": 0.173, "formation_energy_eV_per_atom": -2.057, "structure_is_from": "our own calculations"}, {"formula": "Ba2CoO4", "space_group": "P2_1/c", "share_of_atoms": 0.135, "formation_energy_eV_per_atom": -2.26, "structure_is_from": "the Materials Project"}], "energy_above_that_mixture_meV_per_atom": -2}, "notes_on_the_results": {"notes": ["The crystal's structure is within 0.1 Å of space group C2.", "The crystal's relaxation began in space group R32 with 26 atoms in the primitive cell, and didn't keep that symmetry.", "Through their 10 O, Ba1, Ba3 and Ba5 each share faces with 6 Ba and 4 Co, edges with 2 Ba and 2 Co, and corners with 6 Ba and 4 Co. Through their 10 O, Ba2, Ba4 and Ba6 each share faces with 8 Ba and 4 Co, an edge with 1 Co, and corners with 4 Ba and 6 Co. Through their 6 O, Co1, Co2, Co4 and Co5 each share faces with 6 Ba and 2 Co, and corners with 6 Ba. Through its 6 O, Co3 shares faces with 2 Co, edges with 9 Ba, and corners with 6 Ba.", "Another structure of this formula, one built by analogy with a form of Ba₆Ni₅O₁₅, in space group R32, lies 16 meV per atom above the crystal.", "The magnetic order is undecided, since the lowest states are too close to rank with confidence.", "The gap depends on the order: in r²SCAN+U and on the same k-points, another state, with opposed spins and no net moment, has a gap that is 0.05 eV wider.", "Occupations of the d shells' natural orbitals, out of 1 for each spin, with U = 2.3 eV on Co: Co3, majority 1.00 × 3, 0.99 × 2 and minority 0.99, 0.39, 0.37, 0.12, 0.11; Co2, majority 1.00, 0.99 × 2, 0.57, 0.55 and minority 1.00, 0.99, 0.46, 0.35, 0.21; Co4, majority 1.00, 0.99 × 2, 0.57, 0.56 and minority 1.00, 0.99, 0.46, 0.35, 0.20; Co1, majority 1.00 × 2, 0.99, 0.54, 0.53 and minority 1.00, 0.99, 0.46, 0.39, 0.23. Other sites are left out.", "The electrons with a U may settle in several states, and this is the lowest that a search found in this cell. The orbitals with a U have less symmetry than the starting structure, and the atoms were free to follow.", "The band gap is direct, at Γ. Both edges of the gap belong to the minority spin. The conduction bands are as low at a point near k = (−0.17, 0.28, 0.17), to within 0.01 eV. Here k is in the reciprocal axes of the conventional cell."]}, "run_times": {"relaxation_and_ground_state": ["The learned potential PET-OMat, first guess at the structure, which DFT may not use (26 atoms): 10 s on 4 vCPUs (AMD EPYC).", "r²SCAN+U single point, 6 runs (26 atoms, 32 k-points, spin-polarised): 48 s to 2.6 min each on 4 vCPUs (AMD EPYC), summing to 7.9 min.", "r²SCAN+U single point, 61 runs: from 11 s (26 atoms, 36 k-points, light settings) to 2.0 min (26 atoms, 72 k-points, spin-polarised, light settings) on 16 vCPUs, summing to 51 min.", "r²SCAN+U search for the lowest filling of the orbitals, 4 runs (26 atoms, spin-polarised, light settings): from 85 s to 35 min (both of those: 8 k-points) on 4 vCPUs (AMD EPYC), summing to 69 min.", "r²SCAN+U relaxation, 8 runs (spin-polarised): from 63 s (26 atoms, 108 k-points, 2 steps) to 7.9 min (26 atoms, 48 k-points, 15 steps) on 16 vCPUs, summing to 25 min.", "r²SCAN+U relaxation, unconverged (26 atoms, 36 k-points, spin-polarised, 31 steps): 10 min on 16 vCPUs (AMD EPYC).", "r²SCAN+U single point with band energies, 2 runs (26 atoms, 108 k-points, spin-polarised): 65 s (bands at 29 k-points) and 2.1 min (bands at 106 k-points) on 16 vCPUs (AMD EPYC).", "Together these used 29 vCPU-hours."]}}